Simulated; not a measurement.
{"formula": "Y2RhAl3", "space_group": "P6_3/mmc", "property": "plasma frequency and Fermi velocity", "method": {"name": "r²SCAN", "program": "The DFT code and BoltzTraP2 26.3.1", "known_error": "In our tests on 28 metals, its plasma frequencies missed the measured ones by 13% in the median and were mostly too high, most of all in the magnets Fe and FeSn, at 1.7 and 2.6 times the measured."}, "notes": ["BoltzTraP2 interpolated the bands from 198 irreducible k-points. The sums over the Fermi surface are at 300 K, without spin–orbit coupling. The plasma frequency is Drude's, unscreened. All electrons are taken to have one mean free path λ, which isn't calculated. Correlations that make electrons heavier are left out."], "values": {"plasma_frequency_eV": 2.53, "rms_fermi_velocity_1e5_m_per_s": 2.99, "resistivity_times_mean_free_path_1e-16_ohm_m2": 25.9, "lowest_plasma_frequency_eV": 2.17, "highest_plasma_frequency_eV": 3.14, "resistivity_times_mean_free_path_along_best_axis_1e-16_ohm_m2": 18.4, "resistivity_times_mean_free_path_along_worst_axis_1e-16_ohm_m2": 32.6}, "structure": {"cell": {"a": 5.524, "c": 8.719}, "sites": [["Y", "4f", "1/3", "2/3", 0.0562], ["Rh", "2a", 0, 0, 0], ["Al", "6h", 0.8367, 0.6734, 0.25]], "relaxed_in": "r²SCAN", "starting_structure": "a calculated one from the Alexandria database"}, "ground_state": {"method": "r²SCAN", "program": "dft", "energy_above_hull_meV_per_atom": 0, "magnetic_order": "none"}, "notes_on_the_results": {"notes": ["The plasma frequency is 2.17 eV in the ab plane and 3.14 along c, with a root mean square of 2.53. On their own k-mesh, these sums have 0.53 states per eV and atom at the Fermi level.", "The resistivity times λ is 32.6 × 10⁻¹⁶ Ω m² in the ab plane and 18.4 along c, with a harmonic mean of 25.9."]}, "run_times": {"this_property": ["r²SCAN single point with band energies (12 atoms, 245 k-points, bands at 48 k-points): 16 s on 4 vCPUs (AMD EPYC).", "r²SCAN single point with band energies, 4 runs (12 atoms, 245 k-points): from 7 s (bands at 95 k-points) to 15 s (bands at 320 k-points) on 16 vCPUs (AMD EPYC), summing to 38 s.", "BoltzTraP2, band interpolation and Boltzmann transport, 3 runs (12 atoms): from 3 s (6 bands, 48 irreducible k-points) to 4 s (7 bands, 198 irreducible k-points) on 4 vCPUs (AMD EPYC), summing to 10 s.", "Together these used 12 vCPU-minutes."]}}